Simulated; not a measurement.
{"formula": "Rb2GeB4O9", "space_group": "P2_1", "property": "surface energy and band edges", "of": {"face": "(0 0 1)", "termination": "O, with BO2 at 0.45 Å beneath it as cut"}, "method": {"name": "r²SCAN on a slab", "program": "dft"}, "notes": ["The cut parts a slightly buckled plane of atoms, and a face that ends in the whole plane can have very different values.", "The cut breaks 15.2 Rb–O (2.90 to 3.44 Å) and 3.0 B–O (1.47 Å) bonds per nm², for the two new faces together.", "The slab is bare and stoichiometric. A learned potential (PET-OMat) chose its cut and starting positions, from which r²SCAN relaxed it.", "The remaining notes are on the crystal's structure and ground state.", "The gap in r²SCAN is typically 20 to 30% too narrow, by our tests."], "caution": "Some of these results are doubtful; see the notes after them.", "values": {"surface_energy_J_per_m2": null, "ionisation_energy_eV": null, "electron_affinity_eV": null}, "structure": {"cell": {"a": 6.623, "b": 9.941, "c": 13.247, "beta": 90.39}, "sites": [["Rb", "2a", 0.2069, 0, 0.1266], ["Rb", "2a", 0.2456, 0.7248, 0.3843], ["Rb", "2a", 0.2719, 0.7218, 0.8643], ["Rb", "2a", 0.2787, 0.9426, 0.6182], ["Ge", "2a", 0.2424, 0.2161, 0.3699], ["Ge", "2a", 0.2553, 0.2257, 0.8837], ["B", "2a", 0.0062, 0.5281, 0.1754], ["B", "2a", 0.0985, 0.5527, 0.6613], ["B", "2a", 0.1578, 0.39, 0.0442], ["B", "2a", 0.1634, 0.4115, 0.5157], ["B", "2a", 0.3063, 0.3907, 0.2074], ["B", "2a", 0.3637, 0.4173, 0.7447], ["B", "2a", 0.4303, 0.5495, 0.5934], ["B", "2a", 0.4559, 0.5297, 0.0754], ["O", "2a", 0.0155, 0.9754, 0.9195], ["O", "2a", 0.0224, 0.4637, 0.5792], ["O", "2a", 0.0643, 0.1314, 0.2967], ["O", "2a", 0.0826, 0.3095, 0.9591], ["O", "2a", 0.0916, 0.3115, 0.4531], ["O", "2a", 0.1169, 0.1332, 0.7932], ["O", "2a", 0.1419, 0.4825, 0.2448], ["O", "2a", 0.1696, 0.4614, 0.7464], ["O", "2a", 0.2336, 0.3087, 0.1253], ["O", "2a", 0.2657, 0.6331, 0.6264], ["O", "2a", 0.3159, 0.4854, 0.0073], ["O", "2a", 0.3589, 0.4542, 0.5122], ["O", "2a", 0.3909, 0.3123, 0.2894], ["O", "2a", 0.4028, 0.1248, 0.4495], ["O", "2a", 0.4158, 0.1287, 0.9609], ["O", "2a", 0.4294, 0.3208, 0.8133], ["O", "2a", 0.4744, 0.4813, 0.1711], ["O", "2a", 0.494, 0.9637, 0.3203]], "relaxed_in": "r²SCAN", "starting_structure": "a measured one from the Crystallography Open Database", "slab": {"atoms": 64, "thickness_A": 13.2, "surface_cell": {"a": 6.62, "b": 9.94, "gamma": 90.0}}}, "ground_state": {"method": "r²SCAN", "program": "dft", "energy_above_hull_meV_per_atom": 0, "magnetic_order": "none"}, "notes_on_the_results": {"notes": ["More than 3.5 Å below the face, neighbouring atoms move 0.6 Å against each other as the slab relaxes, so it may no longer be a piece of this crystal. So its figures are unreliable, and none is given as a value."], "on_the_method": {"known_error": "None applies, since it gives no value."}}, "run_times": {"this_property": ["The learned potential PET-OMat, first guess at the structure, which DFT may not use (64 atoms): 32 s on 4 vCPUs (Intel Xeon).", "The learned potential PET-OMat, screening and relaxations of candidate slabs, 4 runs: from 6.8 min (at most 128 atoms, 1 face) to 18 min (at most 200 atoms, 4 faces) on 16 vCPUs (AMD EPYC), summing to 50 min.", "r²SCAN relaxation in a fixed cell, 8 runs (cell with vacuum): from 42 s (64 atoms, 6 k-points, 10 steps) to 7.4 min (128 atoms, 4 k-points, 13 steps) on 16 vCPUs, summing to 23 min.", "r²SCAN single point, 13 runs: from 19 s (128 atoms, 2 k-points, cell with vacuum) to 3.9 min (192 atoms, 6 k-points, cell with vacuum) on 16 vCPUs, summing to 15 min.", "r²SCAN single point with band energies, 5 runs: from 18 s (64 atoms, 18 k-points, bands at 1 k-point) to 3.8 min (192 atoms, 6 k-points, bands at 12 k-points, cell with vacuum) on 16 vCPUs, summing to 10 min.", "HSE06 single point with band energies (64 atoms, 8 k-points, bands at 2 k-points): 46 s on 32 vCPUs (Intel Xeon).", "HSE06 single point, 2 runs (128 atoms, 2 k-points, cell with vacuum): 3.0 to 4.1 min each on 16 vCPUs (Intel Xeon).", "Together these used 28 vCPU-hours.", "These runs were for 5 cuts of its faces together."]}}